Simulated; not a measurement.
{"formula": "PaPt5", "space_group": "F-43m", "property": "surface energy and work function", "of": {"face": "(1 0 0)", "terminations": ["Pt, with 2 Pt at 0.94 Å beneath it as cut", "2 Pt, with Pa at 0.93 Å beneath it as cut"]}, "method": {"name": "r²SCAN on a slab", "program": "dft", "known_error": "In our r²SCAN tests, work functions were 0.2 eV too low on average and up to 0.7 (37 faces of 16 crystals), and five elements' mean surface energies within 21% of measurement; compounds' are untested."}, "notes": ["The slab has no spin, so any moment that Pa would take up at the face is left out.", "The surface stress is rough: in our test on one face of a metal, it went from 0.8 to 1.9 N/m with the mesh and the thickness.", "The cut breaks 35.9 Pt–Pt (2.65 to 3.10 Å) and 21.5 Pa–Pt (3.10 to 3.23 Å) bonds per nm², for the two new faces together.", "The slab's two sides differ, so its energy and stress are their means, and any pair of numbers is in the order of the terminations.", "The slab is bare and stoichiometric. A learned potential (PET-OMat) chose its cut and starting positions, from which r²SCAN relaxed it, with its middle held. A reconstruction may have been missed, and no other thickness was tried.", "The values leave out spin–orbit coupling.", "The remaining notes are on the crystal's structure and ground state.", "Few compounds of Pa have been made, so a missing competing phase is likelier than usual.", "DFT can miss strong correlation in the 5f bands of protactinium, so the real states at the Fermi level may be quite different."], "structure": {"cell": {"a": 7.469}, "sites": [["Pa", "4a", 0, 0, 0], ["Pt", "4c", 0.25, 0.25, 0.25], ["Pt", "16e", 0.6245, 0.6245, 0.6245]], "relaxed_in": "r²SCAN", "starting_structure": "a calculated one from the Materials Project", "slab": {"atoms": 24, "thickness_A": 14.9, "surface_cell": {"a": 5.28, "b": 5.28, "gamma": 90.0}}}, "values": {"mean_surface_energy_J_per_m2": 1.95, "work_function_eV": [5.38, 4.95], "mean_tensile_surface_stress_averaged_over_directions_N_per_m": 1.6, "outer_atoms_move_out_from_slab_middle_A": [{"Pt": -0.32}, {"Pt": {"least": -0.19, "greatest": 0.22}}]}, "ground_state": {"method": "r²SCAN", "program": "dft", "energy_above_hull_meV_per_atom": 0, "magnetic_order": "none"}, "notes_on_the_results": {"notes": ["Another cut of this face gives 1.85 J/m²."]}, "run_times": {"this_property": ["The learned potential PET-OMat, first guess at the structure, which DFT may not use (6 atoms): 12 s on 4 vCPUs (AMD EPYC).", "The learned potential PET-OMat, screening and relaxations of candidate slabs, 3 runs (at most 112 atoms): from 85 s (1 face) to 4.6 min (7 faces) on 16 vCPUs (AMD EPYC), summing to 7.5 min.", "r²SCAN relaxation in a fixed cell, 6 runs (cell with vacuum): from 27 s (24 atoms, 49 k-points, 5 steps) to 1.9 min (60 atoms, 20 k-points, 6 steps) on 16 vCPUs, summing to 7.2 min.", "r²SCAN single point, 8 runs: from 25 s (24 atoms, 121 k-points, cell with vacuum) to 3.6 min (60 atoms, 48 k-points, cell with vacuum) on 16 vCPUs (AMD EPYC), summing to 11 min.", "r²SCAN single point, 3 runs (6 atoms): from 82 s (1,936 k-points) to 2.6 min (2,200 k-points) on 4 vCPUs (AMD EPYC), summing to 5.5 min.", "Together these used 7.3 vCPU-hours.", "These runs were for 6 cuts of its faces together."]}}